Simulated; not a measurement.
{"material": "amorphous SiO₂/largely crystalline HfO₂ with an oxide layer of 75% Mo and 25% La", "family": "dipole layers between amorphous silica and largely crystalline hafnia", "design": {"dopant": "Mo", "codopant": "La", "share": 25}, "added_cations_1e14_per_cm2": {"La": 1.81, "Mo": 5.44}, "method": "Learned potentials made this structure. NEP89 quenched the two films, and PET-MAD relaxed them, and then, with every mass set to 25 u, melted the middle of the stack at 5000 K, held it at 3200 K for 4.5 ps, cooled it to 1400 K in 9 ps and then to 100 K, and relaxed it. r²SCAN at 500 eV (PAW, Γ point, dipole correction) then relaxed it for up to 12 steps, towards 0.12 eV/Å. Atoms tagged 0 stayed where the potentials put them, and those tagged 2 moved as one body. The undoped stacks' and crystalline oxides' values were calculated beforehand in the DFT code, with the same PAW files. A threshold shift is the vacuum step of a blank, which is the same stack with a layer of HfO₂, less this stack's.", "check_against_measurements": "This method missed its check: for six elements, differences between mean shifts were 0.32 V off, where 0.25 was allowed and predicting no change gives 0.44. That supports a large change's direction, and not its size. The other quantities are unchecked. No measured shift was compared for Mo.", "limits": "There is no silicon channel, gate metal or fixed charge, and the layer was put at the interface by hand. The potentials have no explicit long-range electrostatics. PET-MAD's energies favour large dipoles more than r²SCAN's do, so it probably exaggerates differences between layers. The slab's free faces can set its gap. The melt's height is fixed by an assumed volume for each oxide, which the added thickness mostly repeats.", "note": "This is one small glass. Its step scatters from glass to glass by 0.6 to 1.2 V, depending on the layer, so only the mean of many is a prediction. A state's shares are as the DFT code divides it among the atoms, and another division would give other shares.", "zero_of_the_shifts": "The blank only adds HfO₂ to HfO₂, which should shift nothing, yet its vacuum step lies 0.26 ± 0.05 V from that of the stack with no layer, for an unknown cause. So the zero of these shifts is unsure by about that much, and those from the blank were mostly more negative than the measured ones.", "threshold_shift_of_all_cells_V": {"mean": -0.326, "standard_error": 0.084, "cells": 125, "mean_from_the_stack_with_no_layer": -0.053}, "r2SCAN": {"vacuum_step_hafnia_less_silica_eV": -0.067, "slab_gap_eV": 1.662, "highest_filled_state_shares": {"Si": 0.0, "O": 0.96, "Hf": 0.04, "Mo": 0.0, "La": 0.0}, "lowest_empty_state_shares": {"Si": 0.01, "O": 0.39, "Hf": 0.02, "Mo": 0.57, "La": 0.01}, "threshold_shift_V": -1.85, "largest_force_left_eV_per_angstrom": 0.78, "dopants": {"La": {"effective_coordination_number": 4.94, "oxygen_bond_angstrom": 2.397, "share_of_its_oxygens_on_Si": 0.42, "share_of_its_oxygens_on_Hf": 0.25}, "Mo": {"effective_coordination_number": 4.11, "oxygen_bond_angstrom": 1.792, "share_of_its_oxygens_on_Si": 0.23, "share_of_its_oxygens_on_Hf": 0.5}}, "Si_O_Si_bridges": 43, "oxygens_on_one_Si": 10, "O_O_bonds": 0}, "structure_from_the_learned_potentials": {"cell_angstrom": [10.5, 10.5, 30.0], "elements": "Si Si O O Si O Si O O O O O Si O O O Si O O O O Si O O Si O O O O O Si O O O O O O Si O O Si O O O Si O O O O O O Si O Si O O O Si O Si Si O Si Si Si Si Si O Si O Si O O O O Hf O Hf O O Hf O O Hf Hf Hf O Hf Hf O Hf O O O O O O O O Hf Hf O O O Hf Hf O Hf O O O O O Hf O O Hf Hf O O O Hf O O O O O Hf O O O Hf Hf O O O O Hf Hf Hf O O O O O O O O O Mo O O O O O Mo O O O O O O O Mo Mo O Mo Mo La O La O O", "tags": "11101100101010010100111100111001100011101110011100100000011110100000011022212222111112112111122221212221221222112112221111211121112221221121212111111111111111111111111111111", "positions_angstrom": [[0.173, 8.608, 10.332], [0.098, 4.443, 13.648], [9.679, 7.534, 9.688], [8.092, 8.083, 7.49], [0.138, 2.806, 8.814], [8.327, 7.291, 13.244], [3.524, 4.917, 7.516], [3.116, 3.634, 6.571], [2.79, 0.584, 10.453], [4.098, 6.416, 5.024], [4.965, 4.411, 10.774], [0.769, 2.7, 5.595], [2.449, 1.597, 11.665], [2.774, 8.664, 5.994], [2.64, 6.227, 7.157], [7.822, 1.12, 9.271], [5.498, 5.743, 5.656], [10.073, 4.097, 9.725], [1.29, 6.825, 5.068], [4.812, 10.078, 5.588], [1.425, 9.109, 9.406], [3.372, 4.465, 10.579], [2.7, 3.124, 11.209], [4.258, 9.102, 13.004], [6.309, 0.128, 5.782], [5.06, 5.32, 7.162], [8.937, 6.846, 16.668], [2.698, 5.806, 11.211], [3.123, 4.523, 9.004], [6.863, 2.955, 7.225], [2.055, 2.389, 6.551], [5.455, 2.19, 9.326], [0.302, 5.207, 12.216], [10.346, 6.828, 7.409], [1.585, 2.335, 8.109], [8.13, 5.674, 8.503], [0.935, 1.484, 12.214], [9.031, 0.793, 10.279], [5.993, 2.393, 12.021], [6.619, 6.899, 5.6], [9.969, 1.668, 12.846], [10.358, 1.491, 9.671], [8.375, 5.742, 11.108], [3.594, 10.123, 8.023], [2.75, 7.057, 5.763], [10.188, 5.468, 14.812], [7.417, 3.628, 10.042], [9.63, 9.805, 10.642], [6.418, 1.572, 5.023], [9.166, 7.465, 5.168], [8.798, 1.389, 11.784], [3.431, 10.082, 6.417], [10.021, 4.987, 5.658], [7.791, 7.989, 5.883], [2.642, 0.963, 6.053], [6.151, 4.342, 5.049], [6.517, 0.387, 7.367], [1.458, 6.348, 12.098], [0.833, 7.807, 11.623], [2.901, 9.801, 9.466], [5.976, 3.12, 10.612], [9.66, 3.036, 7.578], [8.537, 4.76, 9.842], [9.029, 7.041, 8.329], [10.364, 6.546, 5.798], [6.956, 3.012, 5.592], [6.589, 1.735, 8.253], [8.534, 3.008, 5.196], [9.867, 3.431, 6.003], [9.662, 3.143, 13.447], [7.466, 6.284, 12.341], [7.341, 9.453, 5.33], [6.035, 7.47, 24.971], [8.427, 9.219, 22.964], [3.228, 0.47, 24.919], [0.373, 3.913, 18.526], [5.706, 2.22, 23.16], [9.844, 0.466, 23.449], [6.034, 0.471, 24.971], [3.178, 9.221, 22.962], [10.107, 7.635, 18.333], [3.96, 2.124, 19.585], [9.747, 5.65, 19.034], [2.663, 2.745, 20.984], [0.603, 0.671, 18.945], [7.179, 9.219, 24.549], [10.273, 9.36, 19.412], [8.432, 2.371, 20.824], [4.593, 7.47, 23.444], [2.463, 6.989, 15.895], [3.209, 5.704, 18.446], [1.909, 6.598, 13.629], [4.208, 7.325, 17.743], [5.706, 5.719, 23.159], [3.177, 2.221, 22.962], [0.786, 0.467, 24.975], [3.177, 5.723, 22.962], [2.336, 10.421, 18.062], [8.476, 3.971, 24.923], [8.529, 5.743, 20.864], [1.931, 5.717, 24.549], [6.035, 3.971, 24.973], [0.456, 9.219, 23.161], [1.705, 7.152, 18.628], [7.18, 5.719, 24.55], [1.93, 2.218, 24.549], [9.764, 0.748, 17.14], [7.18, 2.219, 24.55], [0.785, 3.968, 24.977], [3.226, 3.97, 24.917], [4.256, 3.901, 17.887], [4.769, 5.809, 19.724], [8.427, 2.221, 22.965], [6.073, 7.342, 19.187], [9.66, 7.425, 21.301], [3.227, 7.47, 24.92], [9.843, 7.468, 23.45], [4.594, 3.971, 23.445], [1.535, 1.23, 20.555], [9.639, 3.988, 21.343], [7.104, 4.826, 15.693], [3.474, 1.955, 17.593], [0.455, 5.718, 23.163], [3.284, 9.56, 15.512], [5.018, 9.033, 19.529], [6.605, 2.03, 19.762], [0.454, 2.218, 23.164], [5.466, 3.794, 19.716], [4.429, 3.785, 21.365], [4.592, 0.503, 21.296], [0.787, 7.468, 24.974], [1.932, 9.217, 24.548], [9.843, 3.968, 23.45], [6.949, 7.119, 20.926], [8.476, 7.47, 24.924], [8.476, 0.468, 24.922], [5.04, 0.658, 17.962], [2.54, 8.554, 17.28], [4.594, 0.471, 23.446], [8.662, 9.129, 20.771], [5.705, 9.221, 23.159], [9.346, 0.528, 21.276], [8.427, 5.722, 22.964], [6.98, 5.468, 18.325], [1.504, 2.314, 17.874], [7.222, 4.19, 20.681], [6.777, 5.049, 13.074], [1.586, 3.939, 14.141], [1.973, 4.309, 19.767], [8.166, 5.24, 16.961], [9.927, 0.617, 14.119], [1.786, 4.781, 16.96], [8.224, 9.481, 15.6], [5.721, 0.244, 14.444], [6.174, 7.196, 11.694], [5.429, 0.316, 19.757], [3.378, 1.174, 12.943], [3.948, 4.836, 15.031], [9.314, 3.892, 17.078], [3.93, 8.722, 10.178], [0.513, 8.532, 16.767], [7.62, 1.828, 15.511], [7.07, 10.211, 20.212], [5.176, 8.714, 11.561], [8.838, 0.593, 15.664], [6.249, 9.967, 11.29], [4.037, 0.271, 14.458], [2.324, 5.354, 15.215], [9.996, 7.772, 14.589], [9.796, 2.376, 19.288], [5.997, 3.287, 14.066], [3.811, 1.742, 15.556], [8.12, 8.035, 18.912]]}, "structure_after_r2SCAN": {"cell_angstrom": [10.5, 10.5, 30.0], "elements": "Si Si O O Si O Si O O O O O Si O O O Si O O O O Si O O Si O O O O O Si O O O O O O Si O O Si O O O Si O O O O O O Si O Si O O O Si O Si Si O Si Si Si Si Si O Si O Si O O O O Hf O Hf O O Hf O O Hf Hf Hf O Hf Hf O Hf O O O O O O O O Hf Hf O O O Hf Hf O Hf O O O O O Hf O O Hf Hf O O O Hf O O O O O Hf O O O Hf Hf O O O O Hf Hf Hf O O O O O O O O O Mo O O O O O Mo O O O O O O O Mo Mo O Mo Mo La O La O O", "tags": "11101100101010010100111100111001100011101110011100100000011110100000011022212222111112112111122221212221221222112112221111211121112221221121212111111111111111111111111111111", "positions_angstrom": [[0.189, 8.628, 10.342], [0.09, 4.563, 13.742], [9.706, 7.562, 9.667], [8.092, 8.083, 7.49], [0.146, 2.797, 8.806], [8.45, 7.582, 13.015], [3.524, 4.917, 7.516], [3.116, 3.634, 6.571], [2.846, 0.631, 10.408], [4.098, 6.416, 5.024], [5.036, 4.513, 10.675], [0.769, 2.7, 5.595], [2.554, 1.64, 11.638], [2.774, 8.664, 5.994], [2.64, 6.227, 7.157], [7.853, 1.147, 9.244], [5.498, 5.743, 5.656], [10.123, 4.093, 9.718], [1.29, 6.825, 5.068], [4.812, 10.078, 5.588], [1.442, 9.14, 9.42], [3.435, 4.536, 10.59], [2.825, 3.172, 11.219], [4.645, 9.172, 12.903], [6.309, 0.128, 5.782], [5.06, 5.32, 7.162], [9.425, 7.091, 16.586], [2.782, 5.852, 11.307], [3.105, 4.59, 9.02], [6.863, 2.955, 7.225], [2.055, 2.389, 6.551], [5.484, 2.21, 9.343], [0.406, 5.286, 12.31], [10.346, 6.828, 7.409], [1.585, 2.335, 8.109], [8.13, 5.674, 8.503], [1.021, 1.58, 12.136], [9.043, 0.806, 10.274], [6.016, 2.55, 12.051], [6.619, 6.899, 5.6], [10.074, 1.726, 12.806], [10.37, 1.468, 9.632], [8.522, 5.74, 11.101], [3.594, 10.123, 8.023], [2.75, 7.057, 5.763], [9.791, 5.569, 14.694], [7.468, 3.639, 10.044], [9.64, 9.82, 10.661], [6.418, 1.572, 5.023], [9.166, 7.465, 5.168], [8.876, 1.468, 11.76], [3.431, 10.082, 6.417], [10.021, 4.987, 5.658], [7.791, 7.989, 5.883], [2.642, 0.963, 6.053], [6.151, 4.342, 5.049], [6.517, 0.387, 7.367], [1.544, 6.432, 12.184], [0.881, 7.852, 11.638], [2.926, 9.812, 9.476], [6.006, 3.187, 10.604], [9.66, 3.036, 7.578], [8.59, 4.761, 9.835], [9.029, 7.041, 8.329], [10.364, 6.546, 5.798], [6.956, 3.012, 5.592], [6.589, 1.735, 8.253], [8.534, 3.008, 5.196], [9.867, 3.431, 6.003], [9.778, 3.18, 13.462], [7.616, 6.436, 12.26], [7.341, 9.453, 5.33], [6.874, 7.712, 24.738], [9.266, 9.461, 22.731], [4.067, 0.712, 24.686], [1.01, 4.158, 18.55], [6.545, 2.462, 22.928], [10.683, 0.708, 23.217], [6.874, 0.713, 24.739], [4.017, 9.463, 22.729], [10.76, 7.854, 18.108], [4.779, 2.472, 19.33], [10.461, 5.926, 18.877], [3.492, 3.028, 20.798], [1.314, 0.922, 18.88], [8.018, 9.461, 24.316], [11.04, 9.568, 19.167], [9.09, 2.485, 20.593], [5.432, 7.712, 23.212], [3.392, 7.036, 15.757], [3.874, 5.982, 18.246], [1.958, 6.751, 13.73], [4.864, 7.735, 17.71], [6.545, 5.961, 22.926], [4.016, 2.463, 22.73], [1.625, 0.709, 24.742], [4.016, 5.965, 22.73], [2.971, 10.658, 17.802], [9.315, 4.213, 24.691], [9.254, 5.946, 20.678], [2.77, 5.959, 24.317], [6.874, 4.213, 24.74], [1.295, 9.461, 22.929], [2.345, 7.406, 18.408], [8.019, 5.961, 24.317], [2.77, 2.46, 24.317], [10.384, 0.912, 16.984], [8.019, 2.461, 24.317], [1.624, 4.21, 24.745], [4.065, 4.212, 24.685], [4.852, 4.212, 17.59], [5.443, 6.072, 19.496], [9.266, 2.463, 22.732], [6.828, 7.585, 18.964], [10.361, 7.675, 21.072], [4.066, 7.712, 24.688], [10.682, 7.71, 23.217], [5.433, 4.213, 23.213], [2.443, 1.467, 20.348], [10.43, 4.172, 21.038], [7.467, 4.825, 15.768], [4.112, 2.199, 17.419], [1.294, 5.96, 22.93], [4.04, 9.722, 15.388], [6.162, 9.445, 19.398], [7.376, 2.39, 19.217], [1.294, 2.46, 22.932], [6.242, 4.15, 19.45], [5.254, 4.043, 21.136], [5.389, 0.853, 21.043], [1.626, 7.71, 24.742], [2.771, 9.459, 24.316], [10.682, 4.21, 23.218], [7.636, 7.249, 20.694], [9.315, 7.712, 24.691], [9.315, 0.71, 24.689], [5.694, 0.888, 17.748], [3.166, 8.773, 17.081], [5.434, 0.713, 23.214], [9.453, 9.445, 20.563], [6.544, 9.463, 22.926], [10.37, 0.76, 21.047], [9.266, 5.964, 22.732], [7.737, 5.701, 18.213], [2.178, 2.584, 17.786], [7.958, 4.342, 20.554], [6.944, 5.282, 13.116], [1.529, 4.235, 14.423], [2.716, 4.584, 19.622], [8.786, 5.37, 16.714], [10.047, 0.623, 14.025], [2.228, 5.067, 16.89], [8.565, 9.62, 15.807], [6.233, 0.514, 13.98], [6.339, 7.23, 11.45], [6.272, 0.752, 19.522], [3.434, 1.127, 12.901], [4.179, 4.693, 14.658], [9.932, 4.072, 16.988], [3.961, 8.734, 10.162], [1.152, 8.6, 16.44], [7.982, 1.962, 15.676], [8.016, 10.928, 20.298], [5.372, 8.769, 11.38], [9.201, 0.734, 15.723], [6.403, 10.032, 10.988], [4.554, 0.461, 14.246], [2.764, 5.508, 15.156], [10.065, 7.997, 14.491], [10.442, 2.52, 19.089], [6.388, 3.427, 14.121], [4.442, 1.936, 15.345], [8.804, 8.432, 18.768]]}, "run_times": ["melt and quench of 2 cells with the learned potential PET-MAD, 64 runs (173 atoms): 2,351 to 5,609 s each on 4 vCPUs (AMD EPYC, Intel Xeon).", "r²SCAN relaxation, 127 runs (173 atoms): 161 to 933 s each on 16 vCPUs (AMD EPYC, Intel Xeon).", "HSE06 single point, 4 runs (173 atoms): 524 to 1,061 s each on 16 vCPUs (AMD EPYC, Intel Xeon)."]}